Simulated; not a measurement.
{"formula": "Cs4CdP2", "space_group": "R-3m", "property": "orbital make-up of the electronic states", "method": {"name": "r²SCAN+rVV10, with Löwdin's projections of the states", "program": "our DFT code", "known_error": "In our tests on 61 crystals, our DFT code and VASP agreed within 0.05 eV on a centre and 1 point on a share nine times in ten, but another choice of orbitals often changes a share by 10 to 60% of itself, and typically moves a centre by 0.1 eV, or by 0.3 for an early metal's d and 0.7 for a metal's p."}, "notes": ["Our DFT code projects the states on free atoms' orbitals, made orthogonal by Löwdin's method, and our own script averages over energy, so counts and shares are approximate.", "A shell's centre is the mean energy of the middle 80% of its filled states, over all its element's atoms, and its marks are the means around their 10% and 90% points. Its count includes its share of the bonds, so a formally empty shell has one too.", "In our tests against measurement (in arXiv:1505.05245 and arXiv:2007.11150), r²SCAN put the d states of Zn and Cd 1.6 to 3.2 eV too high.", "Energies are from the valence-band top, and states are counted down to −17 eV. A shell may have gaps between its marks, so its centre is a mean and needn't be a level. Weight in a distant band can pull a mark far out, and the centre too.", "The shares of the highest filled and the lowest empty state are means over any states that are degenerate with them. Those within 0.3 eV can differ, since a flatter band nearby can outweigh that state.", "The empty d shell of Cs isn't projected on, so the other atoms' shares take in part of that weight.", "These states are calculated without spin–orbit coupling, which would split Cs 5p."], "caution": "Some of these results are doubtful; see the notes after them.", "values": {"filled_shells": {"Cs 5p": {"electrons_per_atom": 6.0, "centre_eV": -9.56, "lower_mark_eV": -10.0, "upper_mark_eV": -9.1}, "Cd 4d": {"electrons_per_atom": 9.9, "centre_eV": -8.55, "lower_mark_eV": -9.4, "upper_mark_eV": -8.0}, "P 3p": {"electrons_per_atom": 4.7, "centre_eV": -0.81, "lower_mark_eV": -2.6, "upper_mark_eV": -0.2}}, "shares_within_0.3_eV_of_the_valence_band_top_percent": {"P 3p": 88, "Cd 4d": 1, "the rest": 11}, "shares_within_0.3_eV_of_the_conduction_band_bottom_percent": {"P 3p": 8, "Cd 4d": 1, "the rest": 91}, "shares_of_the_highest_filled_state_percent": {"P 3p": 92, "Cd 4d": 1, "the rest": 7}, "shares_of_the_lowest_empty_state_percent": {"P 3p": 4, "Cd 4d": 1, "the rest": 95}}, "structure": {"cell": {"a": 6.172, "c": 28.113}, "sites": [["Cs", "6c", 0, 0, 0.2088], ["Cs", "6c", 0, 0, 0.384], ["Cd", "3a", 0, 0, 0], ["P", "6c", 0, 0, 0.085]], "relaxed_in": "r²SCAN+rVV10", "starting_structure": "a calculated one, made by putting other elements into a structure from the Materials Project or the Crystallography Open Database and relaxing it with the learned potential PET-OMat"}, "ground_state": {"method": "r²SCAN+rVV10", "program": "our DFT code", "energy_above_hull_meV_per_atom": 0, "magnetic_order": "none"}, "notes_on_the_results": {"notes": ["The highest energy at which Cs 5p holds most of the states is −9.10 eV, and the next band begins 0.55 eV above that.", "The rest of the states lies in shells that aren't named, such as most elements' outer s, or in no orbital, as between the atoms. At the conduction-band bottom it is so large that the named shells are a poor description. Most metals' empty p shells aren't projected on, so their neighbours' counts and shares take in part of that weight.", "The remaining notes are on the crystal's structure and ground state.", "At its size, the gap in r²SCAN+rVV10 is typically 20 to 40% too narrow, by our tests, and can be under half the real one."]}, "run_times": {"this_property": ["Our DFT code, r²SCAN+rVV10 single point with density of states (7 atoms, 6×6×6 k-mesh, 11×11×11 k-mesh for the density of states): 14 s on 16 vCPUs (AMD EPYC)."]}}